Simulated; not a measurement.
{"formula": "Eu3SbO7", "space_group": "Cmcm", "property": "orbital make-up of the electronic states", "method": {"name": "r²SCAN, with Löwdin's projections of the states", "program": "our DFT code", "known_error": "In our tests on 61 crystals, our DFT code and VASP agreed within 0.05 eV on a centre and 1 point on a share nine times in ten, but another choice of orbitals often changes a share by 10 to 60% of itself, and typically moves a centre by 0.1 eV, or by 0.3 for an early metal's d and 0.7 for a metal's p."}, "notes": ["Our DFT code projects the states on free atoms' orbitals, made orthogonal by Löwdin's method, and our own script averages over energy, so counts and shares are approximate.", "A shell's centre is the mean energy of the middle 80% of its filled states, over all its element's atoms, and its marks are the means around their 10% and 90% points. Its count includes its share of the bonds, so a formally empty shell has one too.", "What a shell has below the lowest energy that is counted, as in the 2s bands of N, O and F, is left out, so its count can be short.", "Energies are from the valence-band top, and states are counted down to −12 eV, or −17 for Sb 5s. A shell may have gaps between its marks, so its centre is a mean and needn't be a level. Weight in a distant band can pull a mark far out, and the centre too.", "The shares of the highest filled and the lowest empty state are means over any states that are degenerate with them. Those within 0.3 eV can differ, since a flatter band nearby can outweigh that state.", "The rest of the states lies in shells that aren't named, such as most elements' outer s, or in no orbital, as between the atoms. Most metals' empty p shells aren't projected on, so their neighbours' counts and shares take in part of that weight.", "The d shell of Eu is wide enough to take in part of the neighbours' states, so its weight in the filled states can be too high.", "These states are calculated without spin–orbit coupling, which would split Eu 4f and Sb 5p.", "The remaining notes are on the crystal's structure and ground state.", "r²SCAN puts Eu's filled 4f levels too high, which narrows the gap of a compound of divalent Eu or closes it, and its volume can be 5% too small. It also binds trivalent Eu too weakly, by about 0.6 eV for each Eu atom beyond its usual error, in our test against measurement.", "Beside the open 4f shell of trivalent Ce, Eu or Yb, the gap in r²SCAN usually opens at the 4f levels, and was 4 to 8 times too narrow in our tests on five oxides.", "r²SCAN can choose the wrong magnetic order, or give one to a crystal that really has none."], "caution": "The crystal's structure or ground state is in some doubt; see the notes after the results.", "values": {"filled_shells": {"Eu 5d": {"electrons_per_atom": 1.1, "centre_eV": -3.18, "lower_mark_eV": -4.8, "upper_mark_eV": -1.9}, "Eu 4f": {"electrons_per_atom": 6.2, "centre_eV": -1.21, "lower_mark_eV": -2.2, "upper_mark_eV": -0.5}, "Sb 5s": {"electrons_per_atom": 0.7, "centre_eV": -8.5, "lower_mark_eV": -9.5, "upper_mark_eV": -5.9}, "Sb 5p": {"electrons_per_atom": 1.1, "centre_eV": -5.2, "lower_mark_eV": -6.8, "upper_mark_eV": -3.8}, "O 2p": {"electrons_per_atom": 4.9, "centre_eV": -2.79, "lower_mark_eV": -5.1, "upper_mark_eV": -1.4}}, "shares_within_0.3_eV_of_the_valence_band_top_percent": {"Eu 4f": 65, "O 2p": 32, "Eu 5d": 1, "the rest": 2}, "shares_within_0.3_eV_of_the_conduction_band_bottom_percent": {"Eu 4f": 84, "O 2p": 13, "Eu 5d": 1, "the rest": 2}, "shares_of_the_highest_filled_state_percent": {"Eu 4f": 55, "O 2p": 42, "Eu 5d": 1, "the rest": 2}, "shares_of_the_lowest_empty_state_percent": {"Eu 4f": 89, "O 2p": 7, "Eu 5d": 1, "the rest": 2}, "other_spins_edge_below_the_valence_band_top_eV": 1.0, "other_spins_edge_above_the_conduction_band_bottom_eV": 2.89, "top_and_bottom_have_opposite_spins": false}, "structure": {"cell": {"a": 7.468, "b": 10.716, "c": 7.624}, "sites": [["Eu", "4a", 0, 0, 0], ["Eu", "8g", 0.236, 0.2654, 0.25], ["Sb", "4b", 0, 0.5, 0], ["O", "4c", 0, 0.1362, 0.25], ["O", "4c", 0, 0.438, 0.25], ["O", "4c", 0, 0.8717, 0.25], ["O", "16h", 0.1947, 0.3768, 0.528]], "relaxed_in": "r²SCAN", "starting_structure": "a calculated one from the Materials Project"}, "ground_state": {"method": "r²SCAN", "program": "our DFT code", "energy_above_hull_meV_per_atom": 0, "magnetic_order": "ferromagnetic"}, "notes_on_the_results": {"notes": ["The remaining notes are on the crystal's structure and ground state.", "Its Eu has a moment of about 6 μB, which marks it as trivalent, or nearly so. The real trivalent ion has no moment in its ground state, since its orbital moment, which is left out here, cancels its spin. r²SCAN also puts its one empty majority-spin 4f level at or just above the Fermi level, which closes any real gap or makes it far too narrow."]}, "run_times": {"this_property": ["Our DFT code, r²SCAN single point with density of states (22 atoms, 100 k-points, 648-point k-mesh for the density of states, spin-polarised): 2.2 min on 16 vCPUs (AMD EPYC)."]}}